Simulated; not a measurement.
{"property": "how strain changes a hop's barrier", "host": "silicon", "formula": "Si", "defect": "an interstitial K", "symbol": "K_i", "method": "Plane-wave PAW DFT, in a supercell of 256 sites with one k-point away from Γ, Gaussian smearing of 0.01 eV and no symmetry, at 0 K and without vibrations, dispersion or spin–orbit coupling. The starts are the lowest form and the highest saddle of the lowest path for long-range travel that a search with elastic bands had found in r²SCAN, without strain and with an older build. r²SCAN relaxed the atoms to 0.005 eV/Å without strain, and to 0.01 at each strain of the series. The saddle, to twice those forces, came from a minimum-mode search that tested its curvature and order once but not its ends, and was mostly followed by relaxations across that mode and our own Newton steps along it. HSE06 and PBEsol each moved the atoms again, without strain. Each method has its own lattice and elastic constants, and its cutoff's middle is 450 eV in r²SCAN, 390 eV in HSE06 and 390 eV in PBEsol. Each relaxed cell was searched for lower electronic states. A strained one starts from the unstrained structure and magnetic order, so another form may come lower under strain. Dipoles come from the stress less the perfect supercell's, averaged over the defect's own symmetry. Charged formation energies have Kumagai and Oba's correction, with r²SCAN's static permittivity and its slope in the strain. Their dipoles take the band edge's own slope, in place of the program's estimated offset. A barrier is a plain difference of energies.", "known_error": "This kind missed its check against measurements. The main methods missed five measured migration volumes, all small, by 93% of their mean size on average. Only one was in a host with a gap, germanium, where r²SCAN has the right sign but over twice the size. No saddle's anisotropy was checked. A migration volume can depend on the supercell's size, mostly in oxides and Ge. In r²SCAN a larger supercell changed 13 of 77 migration volumes by over 10% and 0.5 Å³, with a median of 19% among those. Ten of them were among the 32 in oxides, and two among the five in Ge.", "definitions": "Strain and stress are positive in tension. The conventional cell's a lies along x and its b in the plane of x and y, and tensors are listed as xx, yy, zz, yz, xz and xy. The elastic dipole is minus the formation energy's slope in the strain, with the atoms' chemical potentials fixed. The relaxation volume is that energy's slope in the pressure, where 1 Å³ is 6.24 meV/GPa. It's the crystal's change of volume at a fixed number of sites. An atom's listed neighbours are only its nearest, and may leave out bonds that are over about a tenth longer. A charged defect's values depend on where its electrons go, and have the Fermi level tied to the valence band's top unless they name the conduction band. Where a strain splits either edge, dipoles and slopes take its mean. The barrier is the saddle's energy over the lowest form's, which needn't lie beside it, and leaves out the defect's formation. The migration dipole is the saddle's less the mean over the lowest form's orientations, and a positive migration volume means that pressure raises the barrier. Under biaxial strain the crystal is a film on the named plane with a free face, and under uniaxial stress a bar along the named direction with free sides, both by linear elasticity. Slopes are for the printed orientation under each equivalent plane or direction. The series takes at each sign the one that lowers the energy most, as if the defect could turn, and does so for the form and the saddle separately, so it gives the easiest copy of this hop, which needn't be enough for long-range travel. The barrier's slopes hold only while a strain splits the lowest form's orientations by less than kT.", "notes": ["This charge needn't be the stable one at a given Fermi level."], "host_crystal": {"space_group": "Fd-3m", "a_b_c_Å": {"r²SCAN": [5.444, 5.444, 5.444], "HSE06": [5.439, 5.439, 5.439], "PBEsol": [5.432, 5.432, 5.432]}, "volume_per_atom_Å3": {"r²SCAN": 20.17, "HSE06": 20.11, "PBEsol": 20.04}, "bulk_modulus_GPa": {"r²SCAN": 97, "HSE06": 98, "PBEsol": 94}, "elastic_constants_in_r²SCAN_GPa": {"C11": 168, "C12": 61, "C44": 81}, "band_gap_eV": {"r²SCAN": 0.77, "HSE06": 1.14, "PBEsol": 0.47}, "gap_under_pressure_meV_per_GPa": {"r²SCAN": -17.7, "HSE06": -17.8, "PBEsol": -18.8}}, "lowest_form": {"charge": 1, "net_spin_μB": 0, "structure_in_r²SCAN": {"point_group_within_0.04_Å": "-43m", "in_words": "One K lies between the sites, with 4 Si at 2.59 Å and 6 Si at 2.84 Å.", "nearest_atoms_Å": ["K 0.00 0.00 0.00", "Si -1.49 -1.49 1.49", "Si 1.49 1.49 1.49", "Si 1.49 -1.49 -1.49", "Si -1.49 1.49 -1.49", "Si 0.00 0.00 -2.84", "Si 0.00 -2.84 0.00", "Si 2.84 0.00 0.00", "Si -2.84 0.00 0.00", "Si 0.00 2.84 0.00", "Si 0.00 0.00 2.84"]}, "elastic_dipole_eV": {"r²SCAN": [16.6, 16.6, 16.6, 0.0, 0.0, 0.0], "HSE06": [16.1, 16.1, 16.1, 0.0, 0.0, 0.0], "PBEsol": [15.1, 15.1, 15.1, 0.0, 0.0, 0.0]}, "relaxation_volume_Å3": {"r²SCAN": 27.4, "HSE06": 26.4, "PBEsol": 25.8}, "relaxation_volume_with_the_Fermi_level_at_the_conduction_band_Å3": {"r²SCAN": 24.6, "HSE06": 23.6, "PBEsol": 22.8}}, "saddle": {"charge": 1, "net_spin_μB": 0, "structure_in_r²SCAN": {"point_group_within_0.04_Å": "-3m", "in_words": "One K lies between the sites, with 6 Si at 2.58 Å and 2 Si at 3.44 Å. The host's other largest moves are Si by 0.33 Å, Si by 0.33 Å, Si by 0.33 Å and Si by 0.33 Å.", "nearest_atoms_Å": ["K 0.00 0.00 0.00", "Si -2.30 -0.82 -0.82", "Si 0.82 2.30 -0.82", "Si -0.82 0.82 -2.30", "Si 0.82 -0.82 2.30", "Si -0.82 -2.30 0.82", "Si 2.30 0.82 0.82", "Si 1.99 -1.99 -1.99", "Si -1.99 1.99 1.99"]}, "elastic_dipole_eV": {"r²SCAN": [17.6, 17.6, 17.6, -7.0, 7.0, 7.0], "HSE06": [17.3, 17.3, 17.3, -6.9, 6.9, 6.9], "PBEsol": [15.9, 15.9, 15.9, -6.4, 6.4, 6.4]}, "relaxation_volume_Å3": {"r²SCAN": 29.2, "HSE06": 28.2, "PBEsol": 27.3}, "relaxation_volume_with_the_Fermi_level_at_the_conduction_band_Å3": {"r²SCAN": 26.3, "HSE06": 25.4, "PBEsol": 24.2}}, "hop": {"largest_moves_between_its_ends": "K by (1.4, -1.4, -1.4) Å", "barrier_eV": {"r²SCAN": 1.46, "HSE06": 1.52, "PBEsol": 1.37}, "migration_dipole_eV": {"r²SCAN": [1.1, 1.1, 1.1, -7.0, 7.0, 7.0], "HSE06": [1.1, 1.1, 1.1, -6.9, 6.9, 6.9], "PBEsol": [0.8, 0.8, 0.8, -6.4, 6.4, 6.4]}, "migration_volume_Å3": {"r²SCAN": 1.8, "HSE06": 1.8, "PBEsol": 1.4}, "slopes_of_the_barrier": {"meV_per_%_of_biaxial_strain": {"(0 0 1), (0 1 0), (1 0 0)": {"r²SCAN": -13, "HSE06": -14, "PBEsol": -10}}, "meV_per_%_of_strain_under_uniaxial_stress": {"[1 1 0], [1 0 1], [0 1 -1]": {"r²SCAN": -81, "HSE06": -80, "PBEsol": -73}, "[1 -1 0], [1 0 -1], [0 1 1]": {"r²SCAN": 69, "HSE06": 67, "PBEsol": 64}}}, "classical_rates_with_an_assumed_prefactor_of_1e13_per_s": {"at_400_°C": {"log10_of_hops_per_s": {"r²SCAN": 2.1, "HSE06": 1.6, "PBEsol": 2.8}, "factor_at_1_GPa_of_pressure": {"r²SCAN": 0.83, "HSE06": 0.82, "PBEsol": 0.86}, "range_of_the_methods_in_decades": 1.1}, "at_1000_°C": {"log10_of_hops_per_s": {"r²SCAN": 7.2, "HSE06": 7.0, "PBEsol": 7.6}, "factor_at_1_GPa_of_pressure": {"r²SCAN": 0.91, "HSE06": 0.9, "PBEsol": 0.92}, "range_of_the_methods_in_decades": 0.6}}}, "agreement_of_the_methods": "Each of the defect's volumes and slopes has 3 methods. Of the 8 that aren't close to zero, they agree on every sign, and their range is a median 8% of the largest size.", "series_in_r²SCAN": {"hydrostatic_pressure": {"volume_change_%": [-1.5, 0.0, 1.5], "pressure_GPa": [1.5, 0.0, -1.4], "lowest_form": {"mean_distance_from_K_to_its_10_nearest_Si_Å": [2.724, 2.738, 2.752]}, "saddle": {"mean_distance_from_K_to_its_6_nearest_Si_Å": [2.563, 2.576, 2.589]}, "barrier_eV": [1.472, 1.457, 1.44]}, "biaxial_strain_on_(0 0 1)_unless_another_is_named": {"strain_%": [-2.0, -1.0, 0.0, 1.0, 2.0], "stress_GPa": [-3.91, -1.9, 0.0, 1.78, 3.46], "volume_change_per_unit_strain": 1.27, "lowest_form": {"mean_distance_from_K_to_its_10_nearest_Si_Å": [2.714, 2.726, 2.738, 2.75, 2.762]}, "saddle": {"mean_distance_from_K_to_its_6_nearest_Si_Å": [2.555, 2.566, 2.576, 2.587, 2.598]}, "barrier_eV": [1.471, 1.468, 1.457, 1.441, 1.419]}, "uniaxial_stress_along_[1 1 0]_unless_another_is_named": {"strain_%": [-1.0, 0.0, 1.0], "stress_GPa": [-1.76, 0.0, 1.69], "volume_change_per_unit_strain": 0.59, "lowest_form": {"mean_distance_from_K_to_its_10_nearest_Si_Å": [2.732, 2.738, 2.744]}, "saddle": {"direction": ["[1 -1 0]", null, "[1 1 0]"], "mean_distance_from_K_to_its_6_nearest_Si_Å": [2.574, 2.576, 2.584]}, "barrier_eV": [1.388, 1.457, 1.376]}}, "run_times": ["r²SCAN relaxation and search for lower states of the perfect supercell, in the DFT code (256 atoms): 158 s on 16 vCPUs (AMD EPYC).", "r²SCAN relaxation and search for lower states, in the DFT code (257 atoms): 127 s on 16 vCPUs (AMD EPYC).", "r²SCAN relaxations and searches for lower states under strain of the perfect supercell, in the DFT code, 4 runs (256 atoms): 170 to 331 s each on 16 vCPUs (AMD EPYC).", "r²SCAN relaxations and searches for lower states under strain, in the DFT code (257 atoms): 910 s on 16 vCPUs (AMD EPYC).", "r²SCAN saddle search and search for lower states, in the DFT code (257 atoms): 419 s on 16 vCPUs (AMD EPYC).", "r²SCAN saddle searches and searches for lower states under strain, in the DFT code (257 atoms): 1,119 s on 16 vCPUs (AMD EPYC).", "HSE06 relaxation and search for lower states of the perfect supercell, in the DFT code (256 atoms): 30 s on one H200.", "HSE06 relaxation and search for lower states, in the DFT code (257 atoms): 40 s on one H100.", "HSE06 saddle search and search for lower states, in the DFT code (257 atoms): 37 s on one H200.", "PBEsol relaxation and search for lower states of the perfect supercell, in the DFT code (256 atoms): 60 s on 16 vCPUs (AMD EPYC).", "PBEsol relaxation and search for lower states, in the DFT code (257 atoms): 95 s on 16 vCPUs (AMD EPYC).", "PBEsol saddle search and search for lower states, in the DFT code (257 atoms): 104 s on 16 vCPUs (AMD EPYC)."]}